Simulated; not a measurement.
{"formula": "Co6Ge2P", "space_group": "P-62m", "property": "electric field gradients and quadrupole couplings", "method": {"name": "r²SCAN", "program": "dft", "known_error": "In our tests on 74 crystals, none a known magnet or with a U, 83 quadrupole couplings lay typically 10% from the measured ones, but small ones can be far off, and in four salts with nearly degenerate d orbitals Fe's Mössbauer splittings were mostly 1.6 to 3 times too large."}, "notes": ["The gradients are for atoms at rest. Vzz is the tensor's principal value of largest size. A coupling is the size of eQVzz/h, for the isotope's tabulated quadrupole moment Q (Stone, IAEA, INDC(NDS)-0833, 2021). A site's number counts its element's sites in the structure's order.", "The remaining notes are on the crystal's structure and ground state.", "r²SCAN puts the magnetic metals Cr, Fe and Co too low in energy beside many of their compounds, so one that has been made can seem unstable, most of all where that element is among its competing phases.", "r²SCAN can give a metal moments that are too large, or that the real one lacks, and can choose the wrong order."], "caution": "Some of these results are doubtful; see the notes after them.", "structure": {"cell": {"a": 5.932, "c": 3.383}, "sites": [["Co", "3f", 0.2434, 0, 0], ["Co", "3g", 0.6085, 0, 0.5], ["Ge", "2c", "1/3", "2/3", 0], ["P", "1b", 0, 0, 0.5]], "relaxed_in": "r²SCAN", "starting_structure": "a guess, made by putting other elements into another crystal's structure, and relaxing or resizing it with learned potentials"}, "values": {"sites": {"Co1": {"Vzz_1e21_V_per_m2": -2.31, "asymmetry": 0.08, "isotope": "59Co", "quadrupole_coupling_size_MHz": 23.5, "highest_NQR_line_MHz": 5.03}, "Co2": {"Vzz_1e21_V_per_m2": 7.61, "asymmetry": 0.81, "isotope": "59Co", "quadrupole_coupling_size_MHz": 77.3, "highest_NQR_line_MHz": 15.4}, "Ge": {"Vzz_1e21_V_per_m2": 6.63, "asymmetry": 0.23, "isotope": "73Ge", "quadrupole_coupling_size_MHz": 31.4, "highest_NQR_line_MHz": 5.21}, "P": {"Vzz_1e21_V_per_m2": -2.32, "asymmetry": 0.1}}}, "ground_state": {"method": "r²SCAN", "program": "dft", "energy_above_hull_meV_per_atom": 81, "magnetic_order": "ferromagnetic"}, "notes_on_the_results": {"notes": ["By Löwdin's projections, Co1's d orbitals hold 8.01 electrons, and dxy + dx²−y² − (dxz + dyz)/2 − dz² is −0.06, with z along the axis of Vzz; Co2's d orbitals hold 7.87 electrons, and dxy + dx²−y² − (dxz + dyz)/2 − dz² is +0.22, with z along the axis of Vzz. These counts move charge from anions to cations, so they compare only between sites with like neighbours, and to about 0.03 electron. A positive imbalance makes Vzz more positive, but uneven p orbitals, which aren't counted, often outweigh it.", "At Ge and P, a coarser mesh of k-points may change the gradient by up to a quarter, or by 0.04 × 10²¹ V/m² where it is small.", "The gradients are those of the magnetic state, whose order, uneven filling of the orbitals or slight distortion can give a site a gradient or an asymmetry that the structure's symmetry forbids. Where it makes a site's atoms differ, the largest is given. Vzz runs from −2.31 to +1.88 at Co1 and from −1.93 to +7.61 at Co2. An NQR line leaves out the hyperfine field of that order, which would split it.", "Where the asymmetry is near 1, Vzz's sign and axis say little.", "The remaining notes are on the crystal's structure and ground state.", "A distortion to a lower symmetry strains the crystal by up to 0.5% and shifts atoms by up to 0.03 Å, which is averaged out in the structure that is given."]}, "run_times": {"this_property": ["r²SCAN single point with electric field gradients, with its SCF unconverged, 2 runs (9 atoms, 3,888 k-points, spin-polarised): 14 to 26 min each on 16 vCPUs (AMD EPYC).", "r²SCAN single point with electric field gradients, 2 runs (9 atoms, spin-polarised): 5.4 min (3,888 k-points) and 6.8 min (1,792 k-points) on 32 vCPUs.", "r²SCAN single point (9 atoms, 960 k-points, spin-polarised): 5.0 min on 16 vCPUs (AMD EPYC).", "Together these used 19 vCPU-hours."]}}